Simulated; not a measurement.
{"formula": "KZn4(BO3)3", "space_group": "P2/c", "property": "relaxed structure and ground state", "method": {"name": "vdW-DF2", "program": "VASP 6.6.1", "in_general": "The crystal is relaxed with density functional theory in VASP, a plane-wave PAW code, using vdW-DF2, a nonlocal van der Waals functional, with spin. DFT starts from a learned potential's guess (PET-MAD or PET-OMat) where that lies near the starting structure, and from the starting structure too where the guess goes far. A few collinear magnetic orders are tried wherever a moment survives, and the relaxation keeps the starting symmetry unless such an order lowers it. All this is at 0 K, for perfectly ordered crystals, without zero-point energy, spin–orbit coupling or a Hubbard U. VASP gives the energies, forces and stresses, and our own optimiser moves the atoms and the cell, with the stress corrected for the finite cutoff."}, "values": {"volume_Å3_per_atom": 13.52, "density_g_per_cm3": 3.45, "formation_energy_eV_per_atom": -2.175, "band_gap_eV": 2.52, "least_direct_gap_eV": 2.59, "magnetic_order": "none"}, "structure": {"cell": {"a": 7.058, "b": 5.102, "c": 12.79, "beta": 93.38}, "sites": [["K", "2e", 0, 0.2072, 0.25], ["Zn", "4g", 0.2064, 0.3365, 0.5605], ["Zn", "4g", 0.4906, 0.156, 0.1229], ["B", "2f", 0.5, 0.6602, 0.25], ["B", "4g", 0.1868, 0.1532, 0.9483], ["O", "2f", 0.5, 0.3865, 0.25], ["O", "4g", 0.0401, 0.2501, 0.8869], ["O", "4g", 0.2543, 0.1057, 0.4327], ["O", "4g", 0.2751, 0.2957, 0.0316], ["O", "4g", 0.4082, 0.204, 0.6681]], "relaxed_in": "vdW-DF2", "starting_structure": "a measured one from the Crystallography Open Database", "before_relaxation": {"space_group": "P2/c", "cell": {"a": 6.882, "b": 4.994, "c": 12.575, "beta": 92.95}, "sites": [["K", "2e", 0, 0.2044, 0.25], ["Zn", "4g", 0.2083, 0.3351, 0.5602], ["Zn", "4g", 0.4894, 0.1532, 0.1239], ["B", "2f", 0.5, 0.6592, 0.25], ["B", "4g", 0.1901, 0.1554, 0.9513], ["O", "2f", 0.5, 0.3815, 0.25], ["O", "4g", 0.0417, 0.2567, 0.8897], ["O", "4g", 0.2575, 0.1056, 0.4347], ["O", "4g", 0.2755, 0.2961, 0.035], ["O", "4g", 0.4067, 0.204, 0.668]]}}, "measured": ["Measured at an unlisted temperature: a = 6.882 Å, b = 4.994 Å, c = 12.575 Å and β = 92.95° (Chen et al., Solid State Sciences, 2004; COD 1510922). The relaxed volume is 6.5% larger. In the measured cell, the relaxed fractional coordinates put every atom within 0.05 Å of its measured place."], "notes_on_the_results": {"notes": ["Relaxed KZn₄(BO₃)₃: space group P2/c, 34 atoms in the primitive cell, 13.52 Å³ per atom, 3.45 g/cm³", "Neighbours: K has 8 O (4 at 2.91 to 2.92 and 4 at 3.28 to 3.52 Å) [2 more O at 3.65 Å]. Zn1 and Zn2 have 4 O at 1.95 to 2.06 Å [ZnO₄ tetrahedron, angles 102 to 121°]. B1 and B2 have 3 O at 1.36 to 1.42 Å. O1 and O5 have 1 B at 1.39 to 1.40 Å and 2 Zn at 2.00 to 2.04 Å. O2 has 1 B at 1.36 Å, 1 Zn at 1.95 Å (B–O–Zn 123°) and 2 K at 2.92 and 3.28 Å. O3 has 1 B at 1.42 Å, 2 Zn at 1.99 and 2.06 Å and 1 K at 2.91 Å. O4 has 1 B at 1.40 Å, 2 Zn at 1.98 and 1.99 Å and 1 K at 3.52 Å. The shortest Zn–Zn distance is 3.25 Å, K–B 3.34 Å and K–Zn 3.72 Å.", "Formation energy: −2.175 eV per atom, from bcc K (space group Im-3m), hcp Zn (space group P6_3/mmc), α-rhombohedral B (space group R-3m) and O₂ molecules.", "Magnetism: no moments survive from a start with parallel spins.", "Band gap (vdW-DF2): 2.52 eV, indirect, from the zone-boundary point k = (0.5, 0.5, 0) to Γ. The least direct gap is 2.59 eV, at Γ. Here k is in the reciprocal axes of the conventional cell."]}, "run_times": {"this_calculation": ["The learned potential PET-MAD, first guess at the structure, which DFT may not use (34 atoms): 19 s on 4 vCPUs (Intel Xeon).", "VASP, vdW-DF2 single point, 2 runs (34 atoms): 2.0 min (12 k-points, spin-polarised, light settings) and 4.7 min (48 k-points) on 32 vCPUs (AMD EPYC).", "The learned potential PET-OMat, finite-difference Hessian to precondition DFT's relaxation (34 atoms): 10 s on 4 vCPUs (Intel Xeon).", "VASP, vdW-DF2 relaxation (34 atoms, 12 k-points, 5 steps): 7.5 min on 32 vCPUs (AMD EPYC).", "VASP, vdW-DF2 single point with band energies (34 atoms, 24 k-points, bands at 98 k-points): 12 min on 32 vCPUs (AMD EPYC).", "Together these used 14 vCPU-hours."]}}